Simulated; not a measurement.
{"formula": "SrNpTiO6", "space_group": "P-31c", "property": "band gap", "method": {"name": "HSE06, without phonons or spin–orbit coupling", "program": "dft", "known_error": "We have no test on such magnets, and in our tests on four magnetic dioxides of actinides HSE06 missed the measured gap by 0.3 eV on average."}, "notes": ["The least direct gap is taken within one spin.", "Spin–orbit coupling, which is left out, splits a partly filled f shell, and may change this gap markedly.", "The remaining notes are on the crystal's structure and ground state.", "A partly filled 5f shell has several states in r²SCAN, and a calculation can end in one that is up to 0.1 eV per atom above the lowest, with another gap and another ranking of the magnetic orders.", "The ground state's moments on neptunium are the spins alone, without the orbital moments that spin–orbit coupling brings. The real moments on neptunium, and their order, may be quite different, or they may vanish.", "r²SCAN puts the filled 5f levels of neptunium too high and the empty ones too low, so the real gap may be much wider than r²SCAN's, as it was by 1.5 to 2 eV in our tests of three dioxides.", "r²SCAN can choose the wrong magnetic order, or give one to a crystal that really has none."], "caution": "The crystal's structure or ground state is in some doubt; see the notes after the results.", "structure": {"cell": {"a": 5.408, "c": 10.494}, "sites": [["Sr", "2b", 0, 0, 0], ["Np", "2c", "1/3", "2/3", 0.25], ["Ti", "2d", "2/3", "1/3", 0.25], ["O", "12i", 0.0122, 0.3799, 0.6477]], "relaxed_in": "r²SCAN", "starting_structure": "a calculated one from the Alexandria database"}, "values": {"band_gap_eV": 3.62, "gap_type": "indirect", "valence_top_at": "Γ", "conduction_bottom_at": "M", "least_direct_gap_eV": 3.78, "least_direct_gap_at": "Γ", "band_gap_with_spin_orbit_eV": null}, "ground_state": {"method": "r²SCAN", "program": "dft", "energy_above_hull_meV_per_atom": 37, "band_gap_eV": 1.93, "band_gap_with_spin_orbit_eV": 1.7, "magnetic_order": "ferromagnetic", "kind_of_order_is_decided_in_this_method": false}, "notes_on_the_results": {"notes": ["Both edges belong to the majority spin.", "HSE06 with spin–orbit coupling isn't set up here for magnets. The change that the coupling makes in r²SCAN would leave a gap of 3.39 eV, but what it does to this partly filled shell there needn't hold in HSE06.", "The remaining notes are on the crystal's structure and ground state.", "The magnetic order is undecided, since the lowest states are too close to rank with confidence."]}, "run_times": {"this_property": ["HSE06 single point, 2 runs (18 atoms, 32 k-points, spin-polarised): 91 s to 2.2 min each on 16 vCPUs (Intel Xeon).", "PBEsol+U single point, 2 runs (18 atoms, 12 k-points, spin-polarised): 12 to 15 s each on 4 vCPUs (Intel Xeon).", "PBEsol+U search for the lowest filling of the orbitals (18 atoms, 12 k-points, spin-polarised, light settings): 1.7 min on 4 vCPUs (Intel Xeon).", "Together these used 68 vCPU-minutes."]}}